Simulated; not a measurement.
{"formula": "Fe5Ga2Al", "space_group": "I4/mmm", "property": "Bader charges", "method": {"name": "r²SCAN, with Bader's analysis of the density", "program": "our DFT code", "known_error": "In our tests on over 100 crystals, our DFT code's and VASP's mean charges of an element differed by 0.01 e in the median, and by about 0.3 e at most, in perchlorates, where our DFT code's match a calculation with all the electrons."}, "notes": ["Sites are numbered by element in the order of the structure's list, and are given only where an element's atoms differ by 0.05 e or more.", "A Bader charge is not an oxidation state: in a salt it's usually smaller, and in an alloy it also counts how the atoms share the space.", "Our own script averages the atoms' charges, and gives any maximum of the density on a bond between two like atoms of a non-metal or metalloid to those atoms.", "Electrons between the atoms, as in an electride, count as an atom's unless the density has a maximum there.", "The remaining notes are on the crystal's structure and ground state.", "r²SCAN puts the magnetic metals Cr, Fe and Co too low in energy beside many of their compounds, so one that has been made can seem unstable, most of all where that element is among its competing phases.", "r²SCAN can give a metal moments that are too large, or that the real one lacks, and can choose the wrong order."], "structure": {"cell": {"a": 4.345, "c": 10.667}, "sites": [["Fe", "2a", 0, 0, 0], ["Fe", "8g", 0, 0.5, 0.1236], ["Ga", "4e", 0, 0, 0.2447], ["Al", "2b", 0, 0, 0.5]], "relaxed_in": "r²SCAN", "starting_structure": "a calculated one from the Alexandria database"}, "values": {"mean_charges_e": {"Fe": -0.23, "Ga": -0.14, "Al": 1.43}, "charges_of_unlike_sites_e": {"Fe1": 0.04, "Fe2": -0.29}, "mean_basin_volumes_Å3": {"Fe": 13.1, "Ga": 13.7, "Al": 7.7}}, "ground_state": {"method": "r²SCAN", "program": "our DFT code", "energy_above_hull_meV_per_atom": 91, "magnetic_order": "ferromagnetic"}, "run_times": {"this_property": ["Our DFT code, r²SCAN single point with Bader charges (8 atoms, 864 k-points, spin-polarised): 58 s on 4 vCPUs (AMD EPYC)."]}}